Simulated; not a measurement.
{"formula": "Sr3Cr2MoO9", "space_group": "P-3m1", "property": "magnetic ordering temperature, exchange couplings and magnons", "method": {"name": "r²SCAN linear response, with a classical Monte Carlo", "program": "The DFT code and UppASD 6.0.2", "known_error": "On insulators it came within a fifth of the measured ordering temperature for 10 of 16 in our first test, but within a quarter for only 3 of 11 in a second, where it gave 0.5 to 5 times the measured one."}, "notes": ["The spins are turned slightly, with all the electrons free to relax, and the energy is mapped on E = −Σ J e·e over pairs of unit vectors, so a positive J favours parallel spins.", "The magnons are from linear spin-wave theory without anisotropy.", "The response is on a k-mesh of 135 points, with 162 empty bands and a smearing of 0.05 eV.", "The response leaves out the U with which the crystal was relaxed.", "The Curie–Weiss temperature is much rougher than an ordering temperature, and can have the wrong sign where couplings compete.", "A coupling's neighbours are the number of such pairs that an atom of its first site has, on average.", "With the same couplings, quantum spins S would have mean-field and Curie–Weiss temperatures (S + 1)/S times as large as these classical ones.", "For Cr, Mn, Fe and Ni, r²SCAN's couplings are about 1.1 to 1.7 times too strong (judging by Alaei et al., arXiv:2504.15764). Classical spins order too low, which partly hides that in the temperature.", "The remaining notes are on the crystal's structure and ground state.", "In our tests on oxides, the gap in r²SCAN with a U missed measured ones by 0.5 eV on average, and was about as often too wide as too narrow.", "r²SCAN+U can choose the wrong magnetic order, or give one to a crystal that really has none."], "values": {"neel_temperature_K": 257, "mean_field_temperature_K": 455, "curie_weiss_temperature_K": -584, "model_keeps_the_order": true, "magnon_bandwidth_meV": 78, "fastest_magnon_speed_km_per_s": 32, "slowest_magnon_speed_km_per_s": 26, "mean_spins_with_what_they_induce_μB": {"Cr": 2.84}, "chief_couplings": [{"pair": "Cr–Cr", "distance_Å": 3.85, "neighbours": 3, "spins": "opposed", "J_meV": -39.8}, {"pair": "Cr–Cr", "distance_Å": 5.51, "neighbours": 6, "spins": "parallel", "J_meV": -3.2}, {"pair": "Cr–Cr", "distance_Å": 5.59, "neighbours": 3, "spins": "opposed", "J_meV": -4.7}]}, "structure": {"cell": {"a": 5.507, "c": 6.773}, "sites": [["Sr", "1a", 0, 0, 0], ["Sr", "2d", "1/3", "2/3", 0.3117], ["Cr", "2d", "1/3", "2/3", 0.8397], ["Mo", "1b", 0, 0, 0.5], ["O", "3e", 0.5, 0, 0], ["O", "6i", 0.1638, 0.8362, 0.6627]], "relaxed_in": "r²SCAN+U (U = 1 eV on Cr and 2.7 eV on Mo)", "starting_structure": "a calculated one from the Alexandria database"}, "ground_state": {"method": "r²SCAN+U", "program": "dft", "energy_above_hull_meV_per_atom": 0, "magnetic_order": "antiferromagnetic"}, "notes_on_the_results": {"notes": ["In this calculation it is an insulator.", "All of one atom's couplings add up to: Cr +118 meV. In such a sum each counts as positive where it favours this order. The model fades them out between 7 and 14 Å, and each sum is of the faded ones, though the chief couplings are given whole. In the model, parallel spins lie 134 meV per spin above this order, with the structure held.", "In the model this order is stable against every small turn, so no spiral, canting or other order lies lower."]}, "run_times": {"this_property": ["r²SCAN single point (15 atoms, 100 k-points, spin-polarised, light settings): 16 s on 4 vCPUs (AMD EPYC).", "r²SCAN single point with exchange couplings (15 atoms, 135 k-points, spin-polarised): 1.9 min on 16 vCPUs (AMD EPYC).", "UppASD, classical Heisenberg Monte Carlo temperature scan with the model's ground state and spin waves (2 spins and 118 couplings per cell, supercells of some thousands of spins): 18 s on 16 vCPUs (Intel Xeon).", "Together these used 35 vCPU-minutes."]}}